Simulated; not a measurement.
{"formula": "VSeCl", "space_group": "C2/m", "property": "magnetic ground state among collinear orders", "method": {"name": "r²SCAN+rVV10", "program": "dft", "known_error": "On insulators without a U in our tests, it told rightly whether a magnet has a net moment or is an antiferromagnet in 124 of 135, missed measured ordered moments by 0.4 μB on average, and gave an order to 9 of 22 that really have none. Its competing phases and elements may have used any of our builds. Put on one zero, their energies agreed within 0.13 meV per atom in nine of ten, but about one magnetic run in fifty ended in another state."}, "notes": ["The moments are spins alone, and a site's is that within a sphere whose radius is about 0.4 of its atom's shortest bond.", "Without a U, the gap in r²SCAN+rVV10 of a compound with moments on an open d shell can be several times too narrow."], "caution": "Some of these results are doubtful; see the notes after them.", "values": {"magnetic_order": "ferromagnetic", "kind_of_order_is_decided_in_this_method": true, "net_moment_μB_per_formula_unit": 2.0, "magnetisation_T": 0.36, "site_moments_μB": {"V": 1.84, "Se": -0.13}, "list_of_orders": [{"order": "parallel spins", "energy_meV_per_magnetic_atom": 0}, {"order": "spins opposed in none of the V–V pairs at 3.11 Å, none at 3.85 Å and all at 6.06 Å", "energy_meV_per_magnetic_atom": 1.6}, {"order": "spins opposed in none of the V–V pairs at 3.11 Å, all at 3.85 Å and all at 6.06 Å", "energy_meV_per_magnetic_atom": 4.1}, {"order": "spins opposed in none of the V–V pairs at 3.11 Å, all at 3.85 Å and none at 6.06 Å", "energy_meV_per_magnetic_atom": 4.8}, {"order": "spins opposed in all of the V–V pairs at 3.11 Å, none at 3.85 Å and all at 6.06 Å", "energy_meV_per_magnetic_atom": 261}]}, "structure": {"cell": {"a": 13.131, "b": 3.564, "c": 5.971, "beta": 112.65}, "sites": [["V", "4i", 0.2475, 0, 0.2841], ["Se", "4i", 0.3819, 0, 0.6956], ["Cl", "4i", 0.1465, 0, 0.828]], "relaxed_in": "r²SCAN+rVV10", "starting_structure": "a calculated one from the Open Quantum Materials Database"}, "ground_state": {"method": "r²SCAN+rVV10", "program": "dft", "energy_above_hull_meV_per_atom": 0}, "notes_on_the_results": {"notes": ["By their coarse meshes of k-points, the list's energies can be several meV off.", "This is the lowest state found from 18 collinear starts. The list's distances and energies, per V, are from rougher runs with fewer k-points, on the structure relaxed from parallel spins. With the two compared states relaxed and with the full k-points, the best other state lies 1.6 meV per V higher. The list leaves out further states, from +159 up."]}}